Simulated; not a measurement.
{"formula": "V6Cr5Ir", "space_group": "Immm", "property": "Bader charges", "method": {"name": "r²SCAN, with Bader's analysis of the density", "program": "our DFT code", "known_error": "In our tests on over 100 crystals, our DFT code's and VASP's mean charges of an element differed by 0.01 e in the median, and by about 0.3 e at most, in perchlorates, where our DFT code's match a calculation with all the electrons."}, "notes": ["Sites are numbered by element in the order of the structure's list, and are given only where an element's atoms differ by 0.05 e or more.", "A Bader charge is not an oxidation state: in a salt it's usually smaller, and in an alloy it also counts how the atoms share the space.", "Our own script averages the atoms' charges, and gives any maximum of the density on a bond between two like atoms of a non-metal or metalloid to those atoms.", "Electrons between the atoms, as in an electride, count as an atom's unless the density has a maximum there.", "The values leave out spin–orbit coupling.", "The remaining notes are on the crystal's structure and ground state.", "r²SCAN puts the magnetic metals Cr, Fe and Co too low in energy beside many of their compounds, so one that has been made can seem unstable, most of all where that element is among its competing phases.", "r²SCAN can give a metal moments that are too large, or that the real one lacks, and can choose the wrong order."], "structure": {"cell": {"a": 4.184, "b": 5.913, "c": 12.477}, "sites": [["V", "4g", 0, 0.2429, 0], ["V", "8l", 0, 0.2532, 0.3309], ["Cr", "2b", 0, 0.5, 0.5], ["Cr", "4i", 0, 0, 0.1667], ["Cr", "4j", 0.5, 0, 0.3339], ["Ir", "2c", 0.5, 0.5, 0]], "relaxed_in": "r²SCAN", "starting_structure": "a calculated one from the Alexandria database"}, "values": {"mean_charges_e": {"V": 0.62, "Cr": -0.31, "Ir": -2.19}, "charges_of_unlike_sites_e": {"V1": 0.68, "V2": 0.59, "Cr1": -0.24, "Cr2": -0.42, "Cr3": -0.23}, "mean_basin_volumes_Å3": {"V": 10.9, "Cr": 13.5, "Ir": 21.7}}, "ground_state": {"method": "r²SCAN", "program": "our DFT code", "energy_above_hull_meV_per_atom": 34, "magnetic_order": "ferrimagnetic"}, "run_times": {"this_property": ["Our DFT code, r²SCAN single point with Bader charges (12 atoms, 560 k-points, spin-polarised): 64 s on 16 vCPUs (AMD EPYC)."]}}